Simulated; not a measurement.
{"formula": "Fr2KYbI6", "space_group": "Fm-3m", "property": "band gap", "method": {"name": "HSE06, without phonons or spin–orbit coupling", "program": "dft", "known_error": "We have no test on such magnets, and in our tests on 44 magnetic insulators of 3d metals HSE06 missed the measured gap by 0.7 eV on average."}, "notes": ["Whether the gap is direct is judged in the zone of the magnetic cell, which is twice as large as the crystal's primitive cell and folds its bands.", "Spin–orbit coupling, which is left out, may narrow this gap.", "In our tests on 207 iodides, it took 0.2 eV off the gap in the median, and up to 0.5.", "HSE06 with spin–orbit coupling isn't set up here for magnets.", "The remaining notes are on the crystal's structure and ground state.", "Nearly all the compounds of Fr from which the hull is built are copies of like elements' compounds, so a missing competing phase is likelier than usual.", "r²SCAN binds trivalent Yb too weakly, by about 0.6 eV for each Yb atom beyond its usual error, and divalent YbCl₂ by 0.4, in our tests against measurement. It also puts Yb's filled 4f levels too high, which narrows the gap of a compound of divalent Yb or closes it.", "r²SCAN+rVV10 can choose the wrong magnetic order, or give one to a crystal that really has none."], "caution": "The crystal's structure or ground state is in some doubt; see the notes after the results.", "structure": {"cell": {"a": 12.474}, "sites": [["Fr", "8c", 0.25, 0.25, 0.25], ["K", "4a", 0, 0, 0], ["Yb", "4b", 0.5, 0.5, 0.5], ["I", "24e", 0.2618, 0, 0]], "relaxed_in": "r²SCAN+rVV10", "starting_structure": "a guess, made by putting other elements into another crystal's structure, with its cell estimated from like compounds, by learned potentials and a fit to DFT's volumes"}, "values": {"band_gap_eV": 1.63, "gap_type": "direct", "least_direct_gap_eV": 1.63, "band_gap_with_spin_orbit_eV": null, "sizes_of_the_largest_moments_within_atomic_spheres_μB": {"Yb": 0.96}}, "ground_state": {"method": "r²SCAN+rVV10", "program": "dft", "energy_above_hull_meV_per_atom": 35, "band_gap_eV": 0.05, "band_gap_with_spin_orbit_eV": 0.0, "magnetic_order": "antiferromagnetic", "kind_of_order_is_decided_in_this_method": false}, "notes_on_the_results": {"notes": ["The remaining notes are on the crystal's structure and ground state.", "The magnetic order is undecided, since the lowest states are too close to rank with confidence. The spins lie 8.8 Å or more apart and hardly couple, so they would be paramagnetic at all but the lowest temperatures.", "A distortion to a lower symmetry strains the crystal by up to 1.6% and shifts atoms by up to 0.01 Å, which is averaged out in the structure that is given."]}, "run_times": {"this_property": ["HSE06 single point with band energies, 2 runs (20 atoms, 4 k-points, bands at 3 k-points, spin-polarised): 8.7 to 10 min each on 32 vCPUs (Intel Xeon)."]}}